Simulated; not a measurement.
{"formula": "Sr3Sn2O7", "space_group": "I4/mmm", "property": "spin–orbit splittings at the band edges", "method": {"name": "r²SCAN with spin–orbit coupling", "program": "dft", "known_error": "In our tests on 11 semiconductors with no atom heavier than tellurium, r²SCAN's split-off energies were typically 5% under the measured ones (in Carrier and Wei, arXiv:cond-mat/0403409), while its gaps are usually too narrow, and its spin splittings have had only one test against measurement (Sakano et al., arXiv:1205.3005)."}, "notes": ["The bands, and so the gap, were made self-consistent with spin–orbit coupling, with no atom moved.", "The crystal has an inversion, which with time reversal keeps every level twofold, so no band's spins are split.", "Coordinates of k are in the reciprocal axes of the conventional cell.", "The remaining notes are on the crystal's structure and ground state.", "The gap in r²SCAN is typically 20 to 30% too narrow, by our tests."], "values": {"r²SCAN_gap_without_the_coupling_eV": 2.96, "r²SCAN_gap_with_the_coupling_eV": 2.97, "valence_top_at": "zone-boundary point k = (0.5, 0.5, 0)", "conduction_bottom_at": "Γ", "valence_spin_splitting_meV": 0, "valence_spin_splitting_coefficient_α_eV_Å": 0, "conduction_spin_splitting_meV": 0, "conduction_spin_splitting_coefficient_α_eV_Å": 0}, "structure": {"cell": {"a": 4.063, "c": 20.671}, "sites": [["Sr", "2a", 0, 0, 0], ["Sr", "4e", 0, 0, 0.1857], ["Sn", "4e", 0, 0, 0.4011], ["O", "2b", 0, 0, 0.5], ["O", "4e", 0, 0, 0.3021], ["O", "8g", 0, 0.5, 0.097]], "relaxed_in": "r²SCAN", "starting_structure": "a calculated one from the Alexandria database"}, "ground_state": {"method": "r²SCAN", "program": "dft", "energy_above_hull_meV_per_atom": 14, "magnetic_order": "none"}, "notes_on_the_results": {"notes": ["Without the coupling, neither edge is a threefold level that lies clear of the other bands, so no split-off energy is given.", "The remaining notes are on the crystal's structure and ground state.", "Another structure of this formula, one from the Materials Project in space group Cmcm, lies 13 meV per atom below the crystal."]}, "run_times": {"this_property": ["r²SCAN+SOC single point with band energies (12 atoms, 64 k-points, with a search for the band edges over many further k-points): 16 s on 16 vCPUs (Intel Xeon)."]}}